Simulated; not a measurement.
{"formula": "LuVO4", "space_group": "I4_1/a", "property": "point defect", "of": {"defect": "Zr on Lu's site"}, "method": {"name": "r²SCAN supercell at one k-point, searched from several starting structures in PBEsol, corrected for its size, and set against HSE06's band edges", "program": "VASP 6.6.1, with our DFT code for the band edges and the permittivity, and pydefect 0.10.1 for the correction", "known_error": "Twenty donors' levels were 0.15 eV from measured ones on average, but the seven deeper than 0.1 eV were 0.4 off and the worst 1.4; formation energies were 0.5 eV off for Schottky and Frenkel pairs, nearly all in halides, and a like calculation of neutral oxygen vacancies was 0.8 eV off."}, "notes": ["Charges from +1 to −1 were calculated, in a supercell of 60 atoms whose images lie 9.6 Å apart. There, at one mean-value k-point, away from Γ, VASP relaxed ten defect structures with PBEsol, and then, with r²SCAN, the best at each charge that the defect held. A relaxation stops, often at its first step in the second functional, once it is predicted to gain under 4 meV more in the first or 8 meV in the second, and that gain is counted. One that runs out of steps may have up to 50 meV left. The size correction (after Kumagai and Oba) uses a static permittivity of 12.2 to 17.7 by axis.", "Only the nearest neighbours are listed, so longer bonds may be left out. In such a compound of V, HSE06's gap may be too wide as well as too narrow, and the levels' depths err with it. The edges' error also passes into the formation energies of charged states, and of those with a shallow or localised carrier.", "The remaining notes are on the crystal's structure and ground state.", "A real form can lie above another if it is made at high pressure or temperature. DFT can also misrank two forms, as r²SCAN puts rutile above anatase, and hcp Co above bcc.", "In our tests on thirteen oxides of pentavalent V, the gap in r²SCAN was from 13% narrower than the measured one to 30% wider, and more often wider."], "caution": "Some of these results are doubtful; see the notes after them.", "values": {"host_band_gap_eV": 4.17, "stable_charges": [1, 0], "further_charges_may_be_stable": true, "transition_levels": [{"charges": "+1/0", "above_valence_band_eV": 3.34, "below_conduction_band_eV": 0.84, "kind": "electron localised at the defect"}], "formation_energy_with_fermi_level_at_valence_band_top_eV": {"+1": -2.84, "0": 0.49}, "formation_energy_with_fermi_level_in_mid_gap_eV": -0.75, "growth_for_these_energies": {"favours_the_defect": "most", "chemical_potentials_from_elements_at_0_K_eV": {"Zr": -7.33, "Lu": -7.59}, "in_equilibrium_with": ["solid V₉O₁₇", "solid V₆O₁₃ from the Materials Project", "solid ZrO₂ from the Materials Project"]}, "unpaired_electrons": {"+1": 0, "0": 1}, "capture_of_a_carrier": {"charge_before": 0, "captures": "hole", "zero_phonon_line_eV": 3.34, "relaxation_energy_eV": 0.77, "mean_phonon_energy_meV": 82, "huang_rhys_factor": 9.4, "classical_barrier_to_nonradiative_capture_eV": 2.15, "emission_peak_if_radiative_eV": 2.57, "emission_width_at_300_K_eV": 0.62}}, "structure": {"origin_choice": 2, "cell": {"a": 4.97, "c": 10.991}, "sites": [["Lu", "4a", 0, 0.25, 0.125], ["V", "4b", 0, 0.25, 0.625], ["O", "16f", 0.1502, 0.006, 0.2938]], "relaxed_in": "r²SCAN", "starting_structure": "a calculated one from the Materials Project"}, "ground_state": {"method": "r²SCAN", "program": "our DFT code", "energy_above_hull_meV_per_atom": 21, "magnetic_order": "none"}, "notes_on_the_results": {"notes": ["Aligned by the mean electrostatic potential, HSE06's valence-band top lies 0.71 eV below r²SCAN's, and its conduction-band bottom 0.56 eV above r²SCAN's, whose gap is 2.91 eV with the supercell's settings. Unless it is said below, a deep level stays put while those edges move, so its depth changes by that edge's shift.", "At the level (+1/0) the electron is localised on a single V (one with 4 O neighbours). Its energy is taken from the orbital that it fills, in the distorted cell with that orbital empty, since r²SCAN would spread it out, and moves with the conduction-band bottom from r²SCAN to HSE06. It isn't known whether the defect can turn negative, since no starting structure put a second electron into the first one's distortion.", "At a charge of +1, it has 8 O at 2.18 to 2.27 Å, where Lu had 8 O at 2.30 to 2.34 Å. At a charge of 0 the defect has the localised electron. 77% of its orbital is on one V. The V's 4 bonds to O, of 1.72 to 1.76 Å, lengthen by 0.06 Å.", "At a charge of 0 the defect can capture a hole from the valence-band top, which frees 3.34 eV. The atoms then move, by 1.4 amu^½ Å in mass-weighted distance, and give 0.77 eV to phonons, so the emission peaks at 2.57 eV. Of that relaxation, 0.28 eV is the correction for the cell's size, mostly for the ions' polarisation beyond it. The motion and its forces are only those within the cell. By the forces that set off that motion, the phonons' mean energy is 82 meV, and so the Huang–Rhys factor is 9.4. That makes the band 0.59 eV wide at half its height in the cold, and 0.62 eV at 300 K. The two states' parabolas cross 2.1 eV up, which is the classical barrier to capture without light. Any error in HSE06's gap passes into these energies. Stiff modes rule the phonons' mean energy, so the Huang–Rhys factor is a lower bound. This isn't the light of a transition within Zr's own d or f shells, which wasn't calculated. The hole is taken from its band's edge, though by this method it first traps itself in this crystal, by 0.23 eV, which would lower the zero-phonon line by as much. In our tests in GaN, this method's emission peaks were 0.15 to 0.9 eV too low.", "Where Zr has a partly filled d or f shell, its levels are less sure, since r²SCAN misplaces such a shell. At a charge of −1 the extra electrons spread widely from each of the search's usual starting structures that settled in PBEsol, whose conduction band lies too low. So four distorted starting structures were relaxed again at a k-point where that band lies 0.11 eV higher. None gave a settled structure with those electrons localised in the gap. A DX centre isn't ruled out.", "By this method an electron also traps itself in the perfect crystal, by 0.50 eV, so no more than the rest of its depth binds it to the defect.", "O₂ is taken as no richer than at 1000 K and 1 bar, and all else is at 0 K. With the Fermi level less than 2.84 eV above the valence-band top its energy is below zero, so it would form until it had pushed the Fermi level back.", "The remaining notes are on the crystal's structure and ground state.", "The crystal's relaxation began in space group C2/c with 12 atoms in the primitive cell, and ended within 0.03 Å of the higher symmetry of space group I4_1/a.", "The crystal lies 21 meV per atom above another structure of this formula, a measured one (COD 9013518) in space group I4_1/amd."]}, "run_times": {"this_property": ["Our DFT code, r²SCAN single point (12 atoms, 75 k-points): 6 s on 4 vCPUs (AMD EPYC).", "Our DFT code, HSE06 single point with band energies (12 atoms, 75 k-points, bands at 2 k-points): 39 s on 16 vCPUs (AMD EPYC).", "Our DFT code, r²SCAN single point with band energies (12 atoms, 128 k-points, bands at 4 k-points): 9 s on 4 vCPUs (AMD EPYC).", "Our DFT code, r²SCAN DFPT Γ-point phonons, permittivity and Born charges with their ground state (12 atoms, 128 k-points, further k-points of its own for the field's response): 24 s on 16 vCPUs (AMD EPYC).", "pydefect, finite-size charge corrections, 18 runs: 2 to 3 s each on 4 vCPUs (Intel Xeon), summing to 37 s.", "Its runs, timed or not, include those on the perfect crystal, and any on an element, but not those behind its hull of competing phases."]}}